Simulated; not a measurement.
{"formula": "Sc4GaSbN", "space_group": "Cmcm", "property": "Bader charges", "method": {"name": "r²SCAN, with Bader's analysis of the density", "program": "our DFT code", "known_error": "In our tests on over 100 crystals, our DFT code's and VASP's mean charges of an element differed by 0.01 e in the median, and by about 0.3 e at most, in perchlorates, where our DFT code's match a calculation with all the electrons."}, "notes": ["Sites are numbered by element in the order of the structure's list, and are given only where an element's atoms differ by 0.05 e or more.", "A Bader charge is not an oxidation state: in a salt it's usually smaller, and in an alloy it also counts how the atoms share the space.", "Our own script averages the atoms' charges, and gives any maximum of the density on a bond between two like atoms of a non-metal or metalloid to those atoms.", "Electrons between the atoms, as in an electride, count as an atom's unless the density has a maximum there.", "The values leave out spin–orbit coupling."], "caution": "The crystal's structure or ground state is in some doubt; see the notes after the results.", "structure": {"cell": {"a": 6.09, "b": 14.66, "c": 6.098}, "sites": [["Sc", "4c", 0, 0.0871, 0.25], ["Sc", "4c", 0, 0.4046, 0.25], ["Sc", "8d", 0.25, 0.25, 0], ["Ga", "4c", 0, 0.8884, 0.25], ["Sb", "4c", 0, 0.6041, 0.25], ["N", "4c", 0, 0.2463, 0.25]], "relaxed_in": "r²SCAN", "starting_structure": "a calculated one from the Alexandria database"}, "values": {"mean_charges_e": {"Sc": 1.51, "Ga": -2.1, "Sb": -1.95, "N": -2.0}, "charges_of_unlike_sites_e": {"Sc1": 1.55, "Sc2": 1.49, "Sc3": 1.51}, "mean_basin_volumes_Å3": {"Sc": 12.0, "Ga": 35.5, "Sb": 38.9, "N": 13.8}}, "ground_state": {"method": "r²SCAN", "program": "our DFT code", "energy_above_hull_meV_per_atom": 71, "magnetic_order": "ferromagnetic"}, "notes_on_the_results": {"notes": ["The remaining notes are on the crystal's structure and ground state.", "DFT often gives a metal weak moments that the real one lacks, so this one's may not be real."]}, "run_times": {"this_property": ["Our DFT code, r²SCAN single point with Bader charges (14 atoms, 320 k-points, spin-polarised): 56 s on 16 vCPUs (Intel Xeon)."]}}